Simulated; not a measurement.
{"formula": "BaZn3", "space_group": "P6_3/mmc", "property": "optical response and colour of a metal", "method": {"name": "r²SCAN", "program": "dft", "known_error": "In our tests on 21 metals, its reflectance near 633 nm missed the measured one by 4 percentage points in the median, but by 19 to 28 in copper, TiN and AuAl₂, and in an earlier test by 38 in VN."}, "notes": ["The spectrum is that of independent particles, without local fields or spin–orbit coupling. The free electrons' damping isn't calculated, but taken as 0.1 eV. The transitions between bands are smeared by 0.1 eV, and their lifetimes, which would smooth peaks and dips, are left out.", "A reflectance is a flat surface's at normal incidence, and the colour is that of its mirror reflection in daylight. They and ε are means over polarisations. The film is free-standing and has that mean ε, and the sunlight is AM1.5G. The sphere is far smaller than the wavelength, and a value for a range is a mean over photon energy. The dip is the lowest clear local minimum from 390 to 750 nm, and its place is only rough.", "The lowest plasmon is taken as the first energy at which ε₁ rises through zero with an ε₂ under 2, or under 5 if that zero is sharp. The strongest peak of energy loss can lie far higher. Over 8 eV ε₁ often grazes zero, so the plasmon can be many eV wide, and another zero could have counted. Its energy hasn't been tested against measurement."], "caution": "Some of these results are doubtful; see the notes after them.", "values": {"unscreened_plasma_energy_of_free_electrons_eV": 3.51, "least_unscreened_plasma_energy_over_polarisations_eV": 1.55, "polarisation_of_plasmon_and_onset": "along c", "lowest_plasmon_eV": 9.09, "interband_onset_eV": null, "reflectance_percent": {"450 nm": 61, "550 nm": 57, "633 nm": 50, "650 nm": 54}, "permittivity_at_633_nm": {"ε1": 8.7, "ε2": 17}, "dip_in_reflectance": {"wavelength_nm": 620, "reflectance_percent": 49}, "interband_ε2": {"0.5 eV": 38, "0.75 eV": 35, "1 eV": 31, "1.25 eV": 17, "1.5 eV": 12, "2 eV": 19, "3 eV": 11, "5 eV": 5.4}, "colour_CIELAB": {"L*": 80, "a*": -4, "b*": -4, "C*": 6}, "sunlight_absorbed_by_an_opaque_piece_percent": 42, "daylight_through_a_10_nm_film_percent": 20, "width_of_hyperbolic_range_eV": 0.15, "absorption_of_a_small_sphere_in_water_um2_per_um3": {"400 to 700 nm": 15, "700 to 1350 nm": 4.5}, "mean_interband_ε2_from_800_to_2500_nm": 26}, "structure": {"cell": {"a": 7.473, "c": 4.249}, "sites": [["Ba", "2c", "1/3", "2/3", 0.25], ["Zn", "6h", 0.8816, 0.7632, 0.25]], "relaxed_in": "r²SCAN", "starting_structure": "a calculated one from the Alexandria database"}, "ground_state": {"method": "r²SCAN", "program": "dft", "energy_above_hull_meV_per_atom": 59, "magnetic_order": "none"}, "notes_on_the_results": {"notes": ["The free electrons' plasma energy is 3.51 eV (1.6 across c and 5.7 along c). The plasmon is given for light polarised along c, where the crystal conducts best. That polarisation's ε₁ first rises through zero at 2.02 eV, but with an ε₂ of 10 that is too damped to count as a plasmon. The lowest zero that is sharp, or has little loss, is the plasmon at 9.09 eV.", "Up to 8 eV, the mean ε₂ of the transitions between bands has local peaks of 23 at 2.2 eV, 5.5 at 5.0 eV and 1.4 at 7.5 eV. For light polarised along c, the ε₂ of the transitions between bands is already over 1 at 0.3 eV, the lowest energy that is looked at, so no onset is given. A clear window, in which it stays under 1 just above the plasmon, is looked for only where the plasmon lies under 5 eV.", "At 633 nm, by axis, ε is 15 + 23i across c and −3.3 + 6.8i along c.", "Between 0.5 and 5 eV, a small sphere of it in water absorbs with its most prominent peak at 4.48 eV, where its cross-section for each volume is 121 μm² per μm³ and ε is −2.9 + 2.6i. The sphere's plasmon needs ε₁ near −3.5 and a small ε₂.", "From 1.66 eV to 1.81 eV the crystal is hyperbolic: ε₁ is negative for one polarisation and positive for another, and in both larger in size than ε₂. The loss matters least at 1.76 eV, where ε is 16 + 14i across c and −14 + 7.3i along c. Its lower end is set by the positive ε₁, and just beyond it ε is 12 + 12i across c. Its upper end is set by the positive ε₁, and just beyond it ε is 16 + 16i across c.", "Its free electrons move almost only along one direction. Such a metal often opens a gap by a Peierls distortion, which needs a larger cell or less symmetry than the relaxation allows.", "The remaining notes are on the crystal's structure and ground state.", "Another structure of this formula, one from OQMD in space group Pmmn, lies 37 meV per atom below the crystal."]}, "run_times": {"this_property": ["r²SCAN single point with independent-particle optics (8 atoms, 360 k-points, 115 bands, k·p interpolation between the k-points): 2.0 min on 4 vCPUs (Intel Xeon)."]}}